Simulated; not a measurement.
{"formula": "K6Na2MnW6O24·12H2O", "space_group": "R-3m", "property": "relaxed structure and formation energy", "method": {"name": "r²SCAN+U (U = 1.7 eV on Mn and 3 eV on W)", "program": "dft", "known_error": "On oxides and halides with a U in our tests, it missed measured formation enthalpies by 0.03 eV per atom and volumes by 1% on average. Its competing phases and elements may have used any of our builds. Put on one zero, their energies agreed within 0.13 meV per atom in nine of ten, but about one magnetic run in fifty ended in another state."}, "notes": ["The values with spin–orbit coupling rest on a further run, with no atom moved and the spins started along c. All the others leave it out.", "The hull is built from a list of measured and predicted phases of these elements, in the same method. Most of those were relaxed by a learned potential and then loosely by DFT, which in a few left the potential's cell as it was.", "The energies of the metals with a U, and of O₂, F₂ and Cl₂, each have a shift that is fitted to measured formation enthalpies.", "The formation energy leaves out zero-point energy, which matters with so much hydrogen.", "A label such as O1 counts that element's sites, in the structure's order.", "Our list of phases has no other structure of this formula, so none was compared.", "The formation energy isn't corrected for spin–orbit coupling.", "In our tests on oxides, the gap in r²SCAN with a U missed measured ones by 0.5 eV on average, and was about as often too wide as too narrow.", "r²SCAN+U can choose the wrong magnetic order, or give one to a crystal that really has none."], "caution": "Some of these results are doubtful; see the notes after them.", "structure": {"cell": {"a": 13.043, "c": 18.267}, "sites": [["K", "18h", 0.1443, 0.8557, 0.1882], ["Na", "6c", 0, 0, 0.2661], ["Mn", "3a", 0, 0, 0], ["W", "18f", 0.2449, 0, 0], ["O", "18h", 0.0746, 0.9254, 0.0517], ["O", "18h", 0.0904, 0.9096, 0.33], ["O", "18h", 0.0884, 0.9116, 0.804], ["O", "18h", 0.1447, 0.8553, 0.945], ["O", "36i", 0.0226, 0.3895, 0.2656], ["H", "18h", 0.0985, 0.9015, 0.8556], ["H", "18h", 0.1261, 0.8739, 0.7774], ["H", "36i", 0.0442, 0.2077, 0.3575]], "relaxed_in": "r²SCAN+U (U = 1.7 eV on Mn and 3 eV on W)", "before_relaxation": {"source": "a measured one from the Crystallography Open Database", "space_group": "R-3m", "cell": {"a": 13.038, "c": 18.296}, "sites": [["K", "18h", 0.1468, 0.8532, 0.187], ["Na", "6c", 0, 0, 0.2663], ["Mn", "3a", 0, 0, 0], ["W", "18f", 0.2441, 0, 0], ["O", "18h", 0.0746, 0.9254, 0.0529], ["O", "18h", 0.0886, 0.9114, 0.3334], ["O", "18h", 0.0888, 0.9112, 0.8032], ["O", "18h", 0.1444, 0.8556, 0.9444], ["O", "36i", 0.022, 0.3886, 0.2649], ["H", "18h", 0.111, 0.889, 0.867], ["H", "18h", 0.122, 0.878, 0.778], ["H", "36i", 0.035, 0.196, 0.355]]}}, "values": {"formation_energy_eV_per_atom": -1.713, "energy_above_hull_meV_per_atom": 0, "band_gap_eV": 2.95, "gap_is_direct": false, "least_direct_gap_eV": 2.97, "density_g_per_cm3": 3.77, "volume_Å3_per_atom": 11.96, "magnetic_order": "ferromagnetic", "kind_of_order_is_decided_in_this_method": false, "net_moment_μB_per_formula_unit": 3.0, "band_gap_with_spin_orbit_eV": 2.94, "dimensions_of_bonding": 3, "is_polar": false, "nearest_neighbours_Å": {"O–H": 0.97, "W–O": 1.76, "Mn–O": 1.93, "Na–O": 2.35, "K–O": 2.82}, "neighbours": {"K": "9 O (8 at 2.82 to 2.95 and 1 at 3.51 Å) [2 more O at 4.07 Å]", "Na": "6 O (3 at 2.35 and 3 at 2.37 Å) [NaO₆ octahedron, angles 84 to 97°]", "Mn": "6 O at 1.93 Å [MnO₆ octahedron, angles 82 to 98°]", "W": "6 O (2 at 1.76, 2 at 1.95 and 2 at 2.15 Å) [WO₆ octahedron, uneven bonds, angles 72 to 104°]", "O1": "1 Mn at 1.93 Å, 2 W at 2.15 Å and 1 K at 2.95 Å", "O2": "2 H at 0.97 Å (106° apart), 1 Na at 2.35 Å and 2 K at 2.86 and 3.51 Å", "O3": "2 H at 0.97 and 0.98 Å (106° apart), 1 Na at 2.37 Å and 2 K at 2.85 Å", "O4": "1 H at 1.74 Å (bonded to another atom) and 2 W at 1.95 Å (W–O–W 110°)", "O5": "1 W at 1.76 Å and 2 K at 2.82 and 2.89 Å", "H1 and H3": "1 O at 0.97 Å, facing 1 O at 1.84 to 1.94 Å (O–H···O 161 to 172°)", "H2": "1 O at 0.98 Å, facing 1 O at 1.74 Å (O–H···O 174°)"}, "shortest_distances_of_other_pairs_Å": {"Mn–W": 3.19, "W–W": 3.19, "K–Na": 3.56, "K–W": 3.82}, "lowest_mixture_of_other_formulas": [{"formula": "H2O", "space_group": "Cmc2_1", "share_of_atoms": 0.48, "formation_energy_eV_per_atom": -1.094, "structure_is_from": "the Materials Project"}, {"formula": "K2W2O7", "space_group": "P2_1/c", "share_of_atoms": 0.342, "formation_energy_eV_per_atom": -2.32, "structure_is_from": "the Materials Project"}, {"formula": "K2WO4", "space_group": "C2/m", "share_of_atoms": 0.062, "formation_energy_eV_per_atom": -2.314, "structure_is_from": "the Materials Project"}, {"formula": "Na2WO4", "space_group": "Fd-3m", "share_of_atoms": 0.062, "formation_energy_eV_per_atom": -2.284, "structure_is_from": "the Materials Project"}, {"formula": "Na2Mn3O7", "space_group": "P-1", "share_of_atoms": 0.053, "formation_energy_eV_per_atom": -1.953, "structure_is_from": "the Materials Project"}], "energy_above_that_mixture_meV_per_atom": -4}, "measured": ["Measured at an unlisted temperature: a = 13.038 Å and c = 18.296 Å (Koordinatsionnaya Khimiya 5, 936, 1979; COD 1530745). The relaxed volume is 0.1% smaller. In the measured cell, the relaxed fractional coordinates put every atom but H within 0.08 Å of its measured place, and every H within 0.36 Å. A measured place of H is often rough, above all where it was found with X-rays, which hardly see H and put it too near the atom that it is bonded to.", "Measured: volume 11.97 Å³/atom (diffraction)."], "notes_on_the_results": {"notes": ["DFT reaches this structure both by itself and after a learned potential has taken the relaxation's first steps. No distortion of lower symmetry was looked for, except any that an order of spins or orbitals brings, so the crystal may be unstable against one.", "Through its 6 O, Na shares no corner. Through its 6 O, Mn shares edges with 6 W. Through its 6 O, W shares edges with 1 Mn and 2 W. That count leaves out K.", "The formation energy is relative to bcc K, bcc Na, Mn's fitted energy, W's fitted energy, O₂'s fitted energy and H₂ molecules.", "The relaxed crystal is itself among the listed phases, one from the Materials Project, and the Materials Project or the COD lists a sample in its space group.", "The magnetic order is undecided, since the lowest states are too close to rank with confidence. The spins lie 9.7 Å or more apart and hardly couple, so they would be paramagnetic at all but the lowest temperatures.", "Occupations of the d shells' natural orbitals, out of 1 for each spin, with U = 1.7 eV on Mn and 3 eV on W: Mn, majority 1.00 × 2, 0.99, 0.51 × 2 and minority 0.32 × 2, 0.10 × 3; W, 0.40, 0.38, 0.37, 0.34, 0.33 in both spins.", "The band gap is indirect, from Γ to the zone-boundary point k = (0, 0.5, 1). Both edges of the gap belong to the majority spin. The least direct gap within one spin lies at Γ. Here k is in the reciprocal axes of the conventional cell."]}, "run_times": {"relaxation_and_ground_state": ["The learned potential PET-OMat, first guess at the structure, which DFT may not use (75 atoms): 20 s on 4 vCPUs (AMD EPYC).", "r²SCAN+U single point, 3 runs (75 atoms, spin-polarised): from 42 s (3×3×3 k-mesh) to 65 s (50 k-points) on 4 vCPUs, summing to 2.6 min.", "r²SCAN+U single point, 6 runs (spin-polarised): from 16 s (75 atoms, 16 k-points, light settings) to 58 s (150 atoms, 8 k-points, light settings) on 16 vCPUs (AMD EPYC), summing to 3.5 min.", "r²SCAN+U relaxation (75 atoms, 3×3×3 k-mesh, spin-polarised, 7 steps): 28 s on 16 vCPUs (Intel Xeon 6975P-C).", "r²SCAN+U relaxation (75 atoms, 2×2×2 k-mesh, spin-polarised, 8 steps): 2.9 min on 4 vCPUs (Intel Xeon Platinum 8375C).", "r²SCAN+U single point (75 atoms, 3×3×3 k-mesh, light settings): 43 s on 16 vCPUs (AMD EPYC).", "r²SCAN+U single point with band energies (75 atoms, 50 k-points, bands at 25 k-points, spin-polarised): 48 s on 16 vCPUs (AMD EPYC).", "r²SCAN+U single point with band energies, 2 runs (75 atoms, spin-polarised): 5 s (2×2×2 k-mesh, bands at 7 k-points) and 5 s (50 k-points, bands at 8 k-points) on one H100 GPU.", "r²SCAN+U+SOC single point with band energies (75 atoms, 2×2×2 k-mesh, bands at 7 k-points): 56 s on 16 vCPUs (AMD EPYC).", "Together these used 2.1 vCPU-hours and 9 s of an H100."]}}